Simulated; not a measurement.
{"formula": "NiAuF", "space_group": "Cmc2_1", "property": "plasma frequency and Fermi velocity", "method": {"name": "r²SCAN", "program": "The DFT code and BoltzTraP2 26.3.1", "known_error": "In our tests on 28 metals, its plasma frequencies missed the measured ones by 13% in the median and were mostly too high, most of all in the magnets Fe and FeSn, at 1.7 and 2.6 times the measured."}, "notes": ["BoltzTraP2 interpolated the bands from 1671 irreducible k-points. The sums over the Fermi surface are at 300 K, without spin–orbit coupling. The plasma frequency is Drude's, unscreened. All electrons are taken to have one mean free path λ, which isn't calculated. Correlations that make electrons heavier are left out.", "These are the figures of the magnetic order that is given, and can change much with that order.", "The remaining notes are on the crystal's structure and ground state.", "Without a U, r²SCAN can turn an insulating oxide or halide with moments into a metal.", "r²SCAN can give a metal moments that are too large, or that the real one lacks, and can choose the wrong order."], "values": {"plasma_frequency_eV": 2.05, "rms_fermi_velocity_1e5_m_per_s": 2.73, "resistivity_times_mean_free_path_1e-16_ohm_m2": 35.8, "lowest_plasma_frequency_eV": 0.93, "highest_plasma_frequency_eV": 3.0, "resistivity_times_mean_free_path_along_best_axis_1e-16_ohm_m2": 18.5, "resistivity_times_mean_free_path_along_worst_axis_1e-16_ohm_m2": 111}, "structure": {"cell": {"a": 2.806, "b": 12.073, "c": 5.212}, "sites": [["Ni", "4a", 0, 0.1529, 0], ["Au", "4a", 0, 0.4777, 0.2005], ["F", "4a", 0, 0.2644, 0.7041]], "relaxed_in": "r²SCAN", "starting_structure": "a calculated one from the Alexandria database"}, "ground_state": {"method": "r²SCAN", "program": "dft", "energy_above_hull_meV_per_atom": 277, "magnetic_order": "antiferromagnetic"}, "notes_on_the_results": {"notes": ["The plasma frequency is 3.00 eV along a, 1.64 along c and 0.93 along b, with a root mean square of 2.05. On their own k-mesh, these sums have 0.32 states per eV and atom at the Fermi level.", "The resistivity times λ is 18.5 × 10⁻¹⁶ Ω m² along a, 47.9 along c and 111 along b, with a harmonic mean of 35.8."]}, "run_times": {"this_property": ["r²SCAN single point with band energies, 6 runs (6 atoms, 960 k-points, spin-polarised): from 29 s (bands at 221 k-points) to 40 s (bands at 667 k-points) on 16 vCPUs (AMD EPYC), summing to 3.6 min.", "BoltzTraP2, band interpolation and Boltzmann transport, 3 runs (6 atoms, 6 bands): from 5 s (221 irreducible k-points) to 22 s (1,671 irreducible k-points) on 4 vCPUs (AMD EPYC), summing to 34 s.", "Together these used 59 vCPU-minutes."]}}